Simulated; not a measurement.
{"formula": "V3CrIr6", "space_group": "P2_1/m", "property": "Bader charges", "method": {"name": "r²SCAN, with Bader's analysis of the density", "program": "our DFT code", "known_error": "In our tests on over 100 crystals, our DFT code's and VASP's mean charges of an element differed by 0.01 e in the median, and by about 0.3 e at most, in perchlorates, where our DFT code's match a calculation with all the electrons."}, "notes": ["Sites are numbered by element in the order of the structure's list, and are given only where an element's atoms differ by 0.05 e or more.", "A Bader charge is not an oxidation state: in a salt it's usually smaller, and in an alloy it also counts how the atoms share the space.", "Our own script averages the atoms' charges, and gives any maximum of the density on a bond between two like atoms of a non-metal or metalloid to those atoms.", "Electrons between the atoms, as in an electride, count as an atom's unless the density has a maximum there.", "The values leave out spin–orbit coupling.", "The remaining notes are on the crystal's structure and ground state.", "r²SCAN puts the magnetic metals Cr, Fe and Co too low in energy beside many of their compounds, so one that has been made can seem unstable, most of all where that element is among its competing phases.", "A non-collinear magnetic order, of which none was calculated, may be lower.", "r²SCAN can give a metal moments that are too large, or that the real one lacks, and can choose the wrong order."], "caution": "The crystal's structure or ground state is in some doubt; see the notes after the results.", "structure": {"cell": {"a": 7.186, "b": 4.315, "c": 9.404, "beta": 109.88}, "sites": [["V", "2e", 0.0943, 0.25, 0.2288], ["V", "2e", 0.2998, 0.25, 0.0317], ["V", "2e", 0.6907, 0.25, 0.6346], ["Cr", "2e", 0.9013, 0.25, 0.4322], ["Ir", "2e", 0.0893, 0.25, 0.7266], ["Ir", "2e", 0.2898, 0.25, 0.5266], ["Ir", "2e", 0.4982, 0.25, 0.331], ["Ir", "2e", 0.4967, 0.25, 0.831], ["Ir", "2e", 0.6997, 0.25, 0.1319], ["Ir", "2e", 0.8905, 0.25, 0.9292]], "relaxed_in": "r²SCAN", "starting_structure": "a calculated one from the Alexandria database"}, "values": {"mean_charges_e": {"V": 1.26, "Cr": 0.93, "Ir": -0.78}, "charges_of_unlike_sites_e": {"V1": 1.18, "V2": 1.33, "V3": 1.26, "Ir1": -0.95, "Ir2": -0.96, "Ir3": -0.78, "Ir4": -0.44, "Ir5": -0.62, "Ir6": -0.95}, "mean_basin_volumes_Å3": {"V": 8.9, "Cr": 9.5, "Ir": 16.8}}, "ground_state": {"method": "r²SCAN", "program": "our DFT code", "energy_above_hull_meV_per_atom": 36, "magnetic_order": "antiferromagnetic"}, "notes_on_the_results": {"notes": ["The remaining notes are on the crystal's structure and ground state.", "In its magnetic order, a distortion shifts atoms by up to 0.02 Å, which is averaged out in the structure that is given."]}, "run_times": {"this_property": ["Our DFT code, r²SCAN single point with Bader charges (40 atoms, 192 k-points, spin-polarised): 36 min on 16 vCPUs (Intel Xeon)."]}}